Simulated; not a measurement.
{"formula": "Ni9GaGe2", "space_group": "P4/mmm", "property": "magnetic ground state among collinear orders", "method": {"name": "r²SCAN", "program": "dft", "known_error": "On metals of V to Ni other than oxides and halides in our tests, it told rightly whether a magnet has a net moment or is an antiferromagnet in 82 of 96, made strong magnets' net moments 14% too large on average, and gave moments to 13 of 22 that have no magnetic order. Its competing phases and elements may have used any of our builds. Put on one zero, their energies agreed within 0.13 meV per atom in nine of ten, but about one magnetic run in fifty ended in another state."}, "notes": ["The moments are spins alone, and a site's is that within a sphere whose radius is about 0.4 of its atom's shortest bond.", "A label such as Ni1 counts that element's sites, in the structure's order.", "Moments that are too large can reverse the polarisation's sign, as they do in iron.", "In our tests r²SCAN made most magnetic metals' net moments too large, a few by over half. A weak moment can be several times too large, and even a large one may not be real."], "caution": "Some of these results are doubtful; see the notes after them.", "values": {"magnetic_order": "ferromagnetic", "kind_of_order_is_decided_in_this_method": false, "net_moment_μB_per_formula_unit": 1.49, "magnetisation_T": 0.13, "site_moments_μB": {"Ni1": 0.35, "Ni2": 0.1, "Ni3": 0.14, "Ni4": 0.25}, "spin_polarisation_at_fermi_level_percent": -76, "list_of_orders": [{"order": "parallel spins", "energy_meV_per_magnetic_atom": 0}, {"order": "spins opposed in 1/5 of the Ni4–Ni4 pairs at 7.07 Å", "energy_meV_per_magnetic_atom": 2.0}, {"order": "no moments", "energy_meV_per_magnetic_atom": 15.5}]}, "structure": {"cell": {"a": 3.535, "c": 10.606}, "sites": [["Ni", "1a", 0, 0, 0], ["Ni", "2e", 0, 0.5, 0.5], ["Ni", "2g", 0, 0, 0.3343], ["Ni", "4i", 0, 0.5, 0.1673], ["Ga", "1c", 0.5, 0.5, 0], ["Ge", "2h", 0.5, 0.5, 0.3321]], "relaxed_in": "r²SCAN", "starting_structure": "a calculated one from the Alexandria database"}, "ground_state": {"method": "r²SCAN", "program": "dft", "energy_above_hull_meV_per_atom": 0}, "notes_on_the_results": {"notes": ["By their coarse meshes of k-points, the list's energies can be several meV off.", "The polarisation is averaged over about 0.1 eV, and is negative since it favours the minority spin.", "The magnetic order is undecided, since the lowest states are too close to rank with confidence. One of them has opposed spins and no net moment, and the values are for another. DFT often gives a metal weak moments that the real one lacks, so this one's may not be real.", "This is the lowest state found from 14 collinear starts. The list's distances and energies, per magnetic atom, are from rougher runs with fewer k-points, on the structure relaxed from parallel spins. With the full k-points, and relaxed only where that promised a gain, the best other state lies 1.5 meV per magnetic atom higher. The atoms that count as magnetic here are 5/9 of the Ni."]}}